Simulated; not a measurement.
{"formula": "CrTiF6", "space_group": "P-1", "property": "electronic permittivity and Born charges", "method": {"name": "HSE06 perturbation theory, with the ions held, on the structure from r²SCAN+U (U = 1 eV on Cr and 1.4 eV on Ti), in its magnetic order", "program": "dft", "known_error": "In our tests of HSE06 on 15 magnetic insulators, beside four in which it gave no value or didn't finish, the electronic permittivity was typically 6% from the measured one, and no crystal's mean error was much over 10%, except in two compounds of Eu, whose values were 20 and 51% too high."}, "notes": ["The indices and the reflectance, at normal incidence, hold well below the gap and above the vibrations, and the polarisability is by Clausius and Mossotti's relation. A single permittivity is a mean over directions, and the single index and the reflectance follow from the mean electronic permittivity. The principal indices are listed lowest first, and the birefringence is their spread.", "Tensors have x along a and y in the plane of a and b, and a Born tensor is that of the atom at its site's listed position, with a row for each direction of the field. An element's sites are numbered in the structure's order.", "The structure's stability wasn't tested in HSE06.", "The remaining notes are on the crystal's structure and ground state.", "In our tests on five chlorides and bromides, the gap in r²SCAN with a U was up to 1.5 eV too narrow. We have tested no fluoride, whose gap may be several eV too narrow.", "r²SCAN+U can choose the wrong magnetic order, or give one to a crystal that really has none.", "With a U, an order of the d orbitals can distort a crystal far more than it really does."], "caution": "Some of these results are doubtful; see the notes after them.", "structure": {"cell": {"a": 4.994, "b": 5.044, "c": 5.373, "alpha": 90.02, "beta": 117.6, "gamma": 119.23}, "sites": [["Cr", "1a", 0, 0, 0], ["Ti", "1g", 0, 0.5, 0.5], ["F", "2i", 0.1145, 0.873, 0.7461], ["F", "2i", 0.125, 0.7521, 0.241], ["F", "2i", 0.4903, 0.3572, 0.2376]], "relaxed_in": "r²SCAN+U (U = 1 eV on Cr and 1.4 eV on Ti)", "starting_structure": "a calculated one from the Open Quantum Materials Database"}, "values": {"electronic_permittivity": 2.53, "refractive_index": 1.59, "principal_refractive_indices": [1.564, 1.584, 1.623], "birefringence": 0.059, "reflectance_below_the_gap": 0.052, "electronic_polarisability_Å3_per_formula_unit": 8.07, "electronic_permittivity_tensor": [[2.46, -0.02, -0.02], [-0.02, 2.54, -0.06], [-0.02, -0.06, 2.59]], "born_charges_e": [{"site": "Cr", "mean": 3.47, "tensor": [[3.39, 0.34, 0], [-0.34, 3.42, -0.04], [0.01, -0.02, 3.61]]}, {"site": "Ti", "mean": 3.75, "tensor": [[3.74, -0.48, 0.09], [0.49, 3.59, 0.17], [-0.04, 0.26, 3.91]]}, {"site": "F1", "mean": -1.21, "tensor": [[-1.45, 0.51, 0.74], [0.45, -0.94, -0.43], [0.74, -0.48, -1.25]]}, {"site": "F2", "mean": -1.18, "tensor": [[-0.64, 0.01, -0.02], [-0.05, -1.63, 0.83], [0.03, 0.81, -1.26]]}, {"site": "F3", "mean": -1.22, "tensor": [[-1.48, -0.44, -0.77], [-0.47, -0.93, -0.47], [-0.76, -0.45, -1.25]]}]}, "ground_state": {"method": "r²SCAN+U", "program": "dft", "energy_above_hull_meV_per_atom": 0, "magnetic_order": "antiferromagnetic"}, "notes_on_the_results": {"notes": ["Where the gap without exact exchange is narrow or closed, as it is here, HSE06's electronic permittivity can be far off.", "The remaining notes are on the crystal's structure and ground state.", "The crystal's relaxation began in space group R-3 with 8 atoms in the primitive cell, and didn't keep that symmetry."]}, "run_times": {"this_property": ["HSE06 single point (16 atoms, 24 k-points, spin-polarised): 6.0 min on 16 vCPUs (AMD EPYC).", "HSE06 DFPT permittivity and Born charges with their ground state (16 atoms, 24 k-points, further k-points of its own for the field's response, spin-polarised): 3.9 min on 16 vCPUs (AMD EPYC).", "Together these used 2.6 vCPU-hours."]}}